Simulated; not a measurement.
{"formula": "Tm(HCO2)3", "space_group": "R3m", "property": "large polarons", "method": {"name": "r²SCAN, by Fröhlich's model and Feynman's solution of it, from the band masses, the Born charges and the vibrations at Γ", "program": "our DFT code", "known_error": "In our tests on six simple semiconductors and halides, the electrons' coupling lay within 20% of the value that follows from measurements in five (listed by Devreese, arXiv:cond-mat/0004497) and was half of it in CuCl (whose measured phonon we took from memory), and holes, edges of d or f bands and compounds of Pb, Bi or Po weren't tested; none of those tests used our PAW files with 4f in the core."}, "notes": ["With 4f held in the core, the band edges are those of the other electrons, and the real crystal may have a 4f level between them.", "Masses are in electron masses, at the polar phonons' energy from each band edge, and α is the Fröhlich coupling. The model leaves out short-range forces, which can trap a carrier whatever its α.", "Here k is in the reciprocal vectors of the cell that is given.", "The remaining notes are on the crystal's structure and ground state.", "Tm is calculated as trivalent, with its 4f electrons held in the core, so their moment and levels are left out. Its PAW file is pslibrary's, regenerated with an added f projector that was set by agreement with VASP.", "Tm's empty 4f level may really lie below the conduction band, and narrow the gap.", "The gap in r²SCAN is usually too narrow, unless a real 4f level lies inside it."], "structure": {"cell": {"a": 10.248, "c": 3.908}, "sites": [["Tm", "3a", 0, 0, 0], ["H", "9b", 0.1613, 0.8387, 0.4809], ["C", "9b", 0.1794, 0.8206, 0.2134], ["O", "9b", 0.1302, 0.8698, 0.9833], ["O", "9b", 0.2497, 0.7503, 0.159]], "relaxed_in": "r²SCAN", "starting_structure": "a calculated one from the Materials Project"}, "values": {"electron_frohlich_coupling": 4.01, "electron_polaron_binding_meV": 210, "electron_polaron_mass_m_e": 3.3, "hole_frohlich_coupling": 6.68, "hole_polaron_binding_meV": null, "hole_polaron_mass_m_e": null, "mean_longitudinal_polar_phonon_meV": 50}, "ground_state": {"method": "r²SCAN", "program": "our DFT code", "energy_above_hull_meV_per_atom": 132, "magnetic_order_without_4f_moments": "none"}, "notes_on_the_results": {"notes": ["ε∞ is 2.98 and ε₀ is 7.47, and 1/ε∞ − 1/ε₀, as a mean over directions, is 0.202. The longitudinal polar modes that screen most lie between 23 and 207 meV. One mean stands for them only roughly.", "Electrons, at the zone-boundary point k = (0, 1, 0.5): the conductivity mass is 1.3, and α uses ⟨√m⟩² = 1.3, over 2 bands. Summed over the polar modes, α is 4.01, and with a mean phonon of 49 meV the length √(ħ/2mω) is 7.8 Å. The polaron is bound by 210 meV, and its mass is 3.3. The bands' mixing, which is left out, would make the polaron heavier.", "Holes, at the zone-boundary point k = (0, 1, 0.5): the conductivity mass is 1.8, and α uses ⟨√m⟩² = 3.7, over 2 bands. Summed over the polar modes, α is 6.68, and with a mean phonon of 52 meV the length √(ħ/2mω) is 4.4 Å. The polaron is bound by 401 meV, and its mass is 830. With the band's anisotropy, the coupling is taken to add to the polaron's mass as α = 13.26 would in a round band. The bands' mixing, which is left out, would make the polaron heavier. By direction and band, the masses run from about 0.53 to 43 or more, so one mass stands for them only roughly. The polaron's binding and mass count as no value, since so strongly coupled a carrier may well trap itself and hop, which a large polaron's model doesn't describe."]}, "run_times": {"this_property": ["Our DFT code, r²SCAN DFPT Γ-point phonons, permittivity and Born charges with their ground state (13 atoms, 112 k-points): 3.7 min on 16 vCPUs (Intel Xeon).", "Our DFT code, r²SCAN single point with band energies (13 atoms, 112 k-points, bands at 56 k-points): 26 s on 4 vCPUs (Intel Xeon).", "Together these used 60 vCPU-minutes."]}}